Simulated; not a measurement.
{"material": "amorphous SiO₂/largely crystalline HfO₂ with an oxide layer of 50% Al and 50% B", "family": "dipole layers between amorphous silica and largely crystalline hafnia", "design": {"dopant": "Al", "codopant": "B", "share": 50}, "added_cations_1e14_per_cm2": {"Al": 3.63, "B": 3.63}, "method": "Learned potentials made this structure. NEP89 quenched the two films, and PET-MAD relaxed them, and then, with every mass set to 25 u, melted the middle of the stack at 5000 K, held it at 3200 K for 4.5 ps, cooled it to 1400 K in 9 ps and then to 100 K, and relaxed it. r²SCAN at 500 eV (PAW, Γ point, dipole correction) then relaxed it for up to 12 steps, towards 0.12 eV/Å. Atoms tagged 0 stayed where the potentials put them, and those tagged 2 moved as one body. The undoped stacks' and crystalline oxides' values were calculated beforehand in the DFT code, with the same PAW files. A threshold shift is the vacuum step of a blank, which is the same stack with a layer of HfO₂, less this stack's.", "check_against_measurements": "This method missed its check: for six elements, differences between mean shifts were 0.32 V off, where 0.25 was allowed and predicting no change gives 0.44. That supports a large change's direction, and not its size. The other quantities are unchecked. Measured with Al alone, in other stacks: +40 mV for each 10¹⁴/cm² (Suarez-Segovia et al., IEEE Electron Device Letters), and +0.12 V for 0.56 nm of its oxide (Zheng et al., IEEE Transactions on Electron Devices, 2022). No measured shift was compared for B.", "limits": "There is no silicon channel, gate metal or fixed charge, and the layer was put at the interface by hand. The potentials have no explicit long-range electrostatics. PET-MAD's energies favour large dipoles more than r²SCAN's do, so it probably exaggerates differences between layers. The slab's free faces can set its gap. The melt's height is fixed by an assumed volume for each oxide, which the added thickness mostly repeats.", "note": "This is one small glass. Its step scatters from glass to glass by 0.6 to 1.2 V, depending on the layer, so only the mean of many is a prediction. A state's shares are as the DFT code divides it among the atoms, and another division would give other shares.", "zero_of_the_shifts": "The blank only adds HfO₂ to HfO₂, which should shift nothing, yet its vacuum step lies 0.26 ± 0.05 V from that of the stack with no layer, for an unknown cause. So the zero of these shifts is unsure by about that much, and those from the blank were mostly more negative than the measured ones.", "threshold_shift_of_all_cells_V": {"mean": 0.003, "standard_error": 0.094, "cells": 128, "mean_from_the_stack_with_no_layer": 0.268}, "r2SCAN": {"vacuum_step_hafnia_less_silica_eV": -0.736, "slab_gap_eV": 3.653, "highest_filled_state_shares": {"O": 0.95, "Si": 0.0, "Hf": 0.05, "B": 0.0, "Al": 0.0}, "lowest_empty_state_shares": {"O": 0.4, "Si": 0.0, "Hf": 0.59, "B": 0.0, "Al": 0.0}, "threshold_shift_V": -0.53, "largest_force_left_eV_per_angstrom": 0.115, "dopants": {"Al": {"effective_coordination_number": 4.33, "oxygen_bond_angstrom": 1.822, "share_of_its_oxygens_on_Si": 0.29, "share_of_its_oxygens_on_Hf": 0.57}, "B": {"effective_coordination_number": 3.13, "oxygen_bond_angstrom": 1.391, "share_of_its_oxygens_on_Si": 0.33, "share_of_its_oxygens_on_Hf": 0.5}}, "Si_O_Si_bridges": 41, "oxygens_on_one_Si": 14, "O_O_bonds": 0}, "structure_from_the_learned_potentials": {"cell_angstrom": [10.5, 10.5, 28.0], "elements": "O O Si O O O O O O Si Si O Si Si Si O O O Si O O O Si O O O Si Si O O Si O O O Si O Si O O Si O O O O O Si O Si O Si Si O O Si Si Si O O O O O Si O O O O Si Si O O O O Hf O O Hf Hf O O Hf O O O Hf O O O O O O O O O Hf O O O Hf Hf O O Hf O Hf O O Hf O Hf O Hf O O O Hf O Hf Hf O O O O O Hf Hf O Hf Hf Hf Hf O O O O O O Hf O O O O Hf O O B Al O O O B O B O O O O O O B Al O Al Al O", "tags": "01111011100000101111101111100001011011100010001001100011011011101101010121122121111122211211222211222111122221212111122222112112111111221122222211111111111111111111", "positions_angstrom": [[4.499, 5.243, 7.828], [2.086, 2.776, 9.407], [8.076, 4.409, 12.338], [8.062, 8.105, 12.805], [2.389, 7.126, 11.251], [5.368, 9.921, 7.657], [6.593, 3.711, 12.389], [8.148, 1.695, 10.566], [8.432, 5.321, 11.08], [0.792, 3.009, 8.478], [7.914, 2.068, 6.204], [8.447, 5.785, 8.337], [2.76, 0.124, 5.463], [0.438, 2.083, 5.693], [7.846, 6.082, 9.792], [2.792, 8.955, 5.05], [3.131, 8.063, 14.951], [8.15, 7.624, 10.117], [1.137, 5.777, 14.974], [8.084, 5.284, 13.698], [9.807, 9.373, 11.347], [0.823, 3.657, 5.308], [3.542, 8.088, 10.603], [5.859, 1.056, 9.643], [7.199, 9.751, 10.969], [9.256, 3.304, 12.223], [2.945, 3.278, 10.687], [3.788, 9.513, 7.851], [1.086, 4.467, 7.759], [6.609, 2.054, 5.198], [2.963, 7.455, 5.881], [6.384, 5.45, 9.681], [4.731, 3.863, 5.573], [4.565, 2.494, 13.88], [4.819, 5.46, 9.398], [4.02, 1.155, 5.045], [2.457, 5.852, 12.309], [1.319, 6.164, 13.414], [1.718, 10.041, 12.199], [8.201, 5.135, 6.88], [9.337, 1.757, 5.45], [6.716, 5.608, 6.311], [0.173, 1.333, 11.316], [8.079, 3.522, 6.908], [2.84, 0.066, 7.082], [6.01, 0.874, 8.073], [4.467, 6.976, 9.891], [5.057, 2.26, 5.731], [9.622, 5.495, 6.11], [9.565, 2.391, 10.899], [6.049, 2.432, 13.21], [3.342, 8.028, 7.358], [1.396, 0.926, 5.003], [5.08, 5.308, 6.298], [0.174, 10.462, 12.22], [7.493, 5.215, 15.199], [7.493, 1.018, 7.394], [3.359, 1.903, 11.433], [4.088, 9.024, 11.9], [1.676, 6.366, 5.898], [4.198, 4.194, 10.177], [6.868, 0.798, 10.871], [10.019, 3.089, 9.494], [4.261, 6.503, 5.5], [3.398, 9.328, 9.495], [9.998, 2.268, 15.427], [0.707, 5.04, 6.247], [8.356, 8.681, 11.329], [0.707, 1.94, 7.275], [2.157, 4.389, 11.622], [5.08, 1.998, 7.344], [3.899, 0.192, 13.713], [9.048, 4.732, 21.458], [6.348, 1.358, 16.599], [4.057, 4.384, 17.724], [3.796, 2.145, 22.563], [7.296, 2.146, 22.565], [0.154, 4.483, 14.824], [5.545, 6.094, 22.938], [3.832, 0.639, 18.839], [2.277, 7.328, 18.193], [5.544, 6.975, 19.369], [9.296, 0.419, 17.16], [7.228, 0.476, 18.548], [0.292, 8.869, 21.182], [9.049, 3.29, 22.987], [3.796, 8.868, 21.179], [7.028, 4.936, 17.868], [6.842, 10.329, 14.819], [3.8, 6.146, 20.98], [7.286, 9.088, 17.523], [0.739, 7.108, 15.803], [7.29, 8.867, 21.18], [9.041, 9.981, 21.465], [7.294, 6.148, 20.98], [9.042, 0.846, 22.938], [2.529, 5.19, 15.719], [0.195, 6.552, 18.79], [5.544, 9.984, 21.468], [7.301, 3.618, 21.172], [2.045, 3.288, 22.981], [0.246, 0.607, 18.734], [8.562, 4.116, 15.896], [1.98, 3.852, 17.586], [8.982, 10.258, 19.397], [0.296, 6.149, 20.978], [5.549, 4.734, 21.456], [5.545, 0.849, 22.944], [0.293, 7.391, 22.568], [9.299, 5.066, 19.425], [3.795, 7.392, 22.568], [0.307, 5.04, 17.417], [9.04, 8.536, 22.992], [7.662, 2.484, 18.393], [7.58, 8.506, 14.631], [9.272, 9.083, 15.563], [6.835, 7.046, 17.928], [0.294, 2.145, 22.562], [2.044, 6.092, 22.934], [3.798, 3.616, 21.17], [2.044, 0.846, 22.935], [0.292, 0.897, 20.979], [5.521, 10.135, 19.286], [9.064, 3.835, 17.988], [7.291, 7.392, 22.569], [7.023, 2.157, 14.486], [3.86, 6.222, 18.709], [2.044, 9.98, 21.463], [4.378, 6.26, 15.055], [1.883, 8.583, 16.587], [2.026, 10.341, 19.397], [0.33, 8.889, 17.957], [5.046, 2.208, 18.732], [3.072, 1.651, 15.438], [3.802, 0.897, 20.981], [2.044, 8.535, 22.991], [5.88, 3.343, 17.391], [2.381, 1.783, 17.628], [7.292, 0.898, 20.982], [0.296, 3.618, 21.168], [5.541, 8.539, 22.997], [2.048, 4.732, 21.456], [9.045, 6.094, 22.936], [5.547, 3.292, 22.983], [3.839, 1.437, 14.366], [3.247, 0.257, 11.95], [10.066, 0.217, 13.672], [5.544, 7.871, 14.278], [6.061, 1.17, 12.209], [9.794, 3.547, 15.263], [2.091, 4.913, 19.276], [2.516, 0.809, 16.46], [4.903, 6.85, 16.966], [3.859, 5.859, 13.141], [5.934, 4.728, 15.357], [7.562, 6.732, 15.79], [8.932, 7.303, 18.187], [1.25, 0.105, 16.11], [6.761, 1.071, 15.32], [4.182, 8.884, 13.764], [3.367, 10.213, 16.985], [9.125, 9.004, 17.368], [10.04, 0.424, 15.423], [0.155, 2.624, 18.386]]}, "structure_after_r2SCAN": {"cell_angstrom": [10.5, 10.5, 28.0], "elements": "O O Si O O O O O O Si Si O Si Si Si O O O Si O O O Si O O O Si Si O O Si O O O Si O Si O O Si O O O O O Si O Si O Si Si O O Si Si Si O O O O O Si O O O O Si Si O O O O Hf O O Hf Hf O O Hf O O O Hf O O O O O O O O O Hf O O O Hf Hf O O Hf O Hf O O Hf O Hf O Hf O O O Hf O Hf Hf O O O O O Hf Hf O Hf Hf Hf Hf O O O O O O Hf O O O O Hf O O B Al O O O B O B O O O O O O B Al O Al Al O", "tags": "01111011100000101111101111100001011011100010001001100011011011101101010121122121111122211211222211222111122221212111122222112112111111221122222211111111111111111111", "positions_angstrom": [[4.499, 5.243, 7.828], [2.094, 2.781, 9.396], [8.156, 4.404, 12.271], [8.161, 8.124, 12.756], [2.423, 7.116, 11.156], [5.368, 9.921, 7.657], [6.665, 3.728, 12.302], [8.187, 1.69, 10.535], [8.535, 5.296, 11.013], [0.792, 3.009, 8.478], [7.914, 2.068, 6.204], [8.447, 5.785, 8.337], [2.76, 0.124, 5.463], [0.438, 2.083, 5.693], [7.864, 6.069, 9.785], [2.792, 8.955, 5.05], [3.232, 8.09, 14.865], [8.151, 7.612, 10.097], [1.2, 5.817, 14.893], [8.169, 5.31, 13.603], [9.879, 9.356, 11.235], [0.823, 3.657, 5.308], [3.59, 8.089, 10.568], [5.874, 1.06, 9.638], [7.26, 9.756, 10.926], [9.316, 3.277, 12.196], [2.96, 3.286, 10.668], [3.788, 9.513, 7.851], [1.086, 4.467, 7.759], [6.609, 2.054, 5.198], [2.963, 7.455, 5.881], [6.41, 5.411, 9.709], [4.731, 3.863, 5.573], [4.643, 2.537, 13.805], [4.85, 5.466, 9.393], [4.02, 1.155, 5.045], [2.494, 5.87, 12.243], [1.368, 6.232, 13.34], [1.792, 10.023, 12.103], [8.201, 5.135, 6.88], [9.337, 1.757, 5.45], [6.716, 5.608, 6.311], [0.228, 1.313, 11.23], [8.079, 3.522, 6.908], [2.84, 0.066, 7.082], [6.01, 0.874, 8.073], [4.543, 7.001, 9.858], [5.057, 2.26, 5.731], [9.622, 5.495, 6.11], [9.605, 2.372, 10.866], [6.12, 2.46, 13.131], [3.342, 8.028, 7.358], [1.396, 0.926, 5.003], [5.08, 5.308, 6.298], [0.248, 10.436, 12.117], [7.591, 5.237, 15.102], [7.493, 1.018, 7.394], [3.398, 1.912, 11.398], [4.16, 9.016, 11.853], [1.676, 6.366, 5.898], [4.206, 4.214, 10.167], [6.911, 0.796, 10.837], [10.019, 3.099, 9.473], [4.261, 6.503, 5.5], [3.413, 9.339, 9.483], [10.072, 2.278, 15.274], [0.707, 5.04, 6.247], [8.419, 8.684, 11.272], [0.707, 1.94, 7.275], [2.168, 4.392, 11.6], [5.08, 1.998, 7.344], [3.983, 0.22, 13.625], [9.159, 4.784, 21.305], [6.414, 1.373, 16.483], [4.164, 4.414, 17.582], [3.908, 2.197, 22.41], [7.408, 2.198, 22.412], [0.257, 4.496, 14.699], [5.657, 6.146, 22.785], [3.957, 0.683, 18.694], [2.387, 7.376, 18.049], [5.644, 6.984, 19.247], [9.362, 0.455, 17.034], [7.357, 0.504, 18.41], [0.404, 8.92, 21.029], [9.16, 3.342, 22.834], [3.907, 8.92, 21.026], [7.154, 4.953, 17.74], [6.886, 10.344, 14.7], [3.912, 6.198, 20.826], [7.393, 9.096, 17.393], [0.81, 7.149, 15.723], [7.402, 8.918, 21.027], [9.152, 10.032, 21.312], [7.406, 6.2, 20.826], [9.153, 0.898, 22.784], [2.611, 5.242, 15.607], [0.319, 6.566, 18.643], [5.655, 10.036, 21.315], [7.412, 3.669, 21.018], [2.157, 3.339, 22.828], [0.366, 0.626, 18.582], [8.664, 4.132, 15.764], [2.092, 3.885, 17.436], [9.096, 10.264, 19.25], [0.408, 6.2, 20.825], [5.66, 4.786, 21.303], [5.656, 0.901, 22.791], [0.404, 7.443, 22.415], [9.425, 5.082, 19.272], [3.906, 7.444, 22.415], [0.415, 5.059, 17.247], [9.152, 8.588, 22.839], [7.781, 2.504, 18.236], [7.664, 8.529, 14.57], [9.362, 9.112, 15.459], [6.953, 7.062, 17.833], [0.406, 2.196, 22.408], [2.155, 6.144, 22.781], [3.91, 3.668, 21.016], [2.156, 0.897, 22.782], [0.404, 0.949, 20.825], [5.635, 10.171, 19.131], [9.19, 3.849, 17.839], [7.402, 7.444, 22.416], [7.114, 2.175, 14.384], [3.961, 6.26, 18.558], [2.155, 10.031, 21.31], [4.47, 6.268, 14.95], [1.974, 8.637, 16.47], [2.148, 10.377, 19.244], [0.431, 8.935, 17.843], [5.161, 2.262, 18.627], [3.082, 1.699, 15.285], [3.913, 0.949, 20.827], [2.155, 8.587, 22.837], [5.997, 3.367, 17.272], [2.509, 1.836, 17.505], [7.403, 0.95, 20.828], [0.408, 3.669, 21.014], [5.653, 8.59, 22.844], [2.159, 4.783, 21.303], [9.156, 6.146, 22.783], [5.658, 3.344, 22.83], [3.901, 1.475, 14.257], [3.318, 0.252, 11.873], [10.128, 0.194, 13.561], [5.639, 7.874, 14.189], [6.101, 1.178, 12.163], [9.889, 3.561, 15.12], [2.179, 4.968, 19.117], [2.599, 0.855, 16.345], [5.018, 6.874, 16.847], [3.912, 5.89, 13.043], [6.036, 4.745, 15.243], [7.67, 6.744, 15.701], [9.058, 7.323, 18.063], [1.314, 0.161, 16.048], [6.828, 1.084, 15.208], [4.293, 8.914, 13.705], [3.473, 10.266, 16.829], [9.229, 9.027, 17.264], [10.115, 0.446, 15.308], [0.278, 2.645, 18.242]]}, "run_times": ["melt and quench of 2 cells with the learned potential PET-MAD, 64 runs (164 atoms): 2,103 to 6,297 s each on 4 vCPUs (AMD EPYC, Intel Xeon).", "r²SCAN relaxation, 128 runs (164 atoms): 118 to 925 s each on 16 vCPUs (AMD EPYC, Intel Xeon).", "HSE06 single point, 4 runs (164 atoms): 369 to 558 s each on 16 vCPUs (AMD EPYC)."]}